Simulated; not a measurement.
{"formula": "C24H22CoN8O4S2", "space_group": "P-1", "property": "refractive index and optical absorption", "method": {"name": "r²SCAN+rVV10 by independent particles, moved to HSE06's gap, without excitons, local fields, phonons or spin–orbit coupling", "program": "dft", "known_error": "We have no test on magnets, and in our tests on 54 other crystals with direct gaps over 1.2 eV, it missed the refractive index measured below the gap by 3% on average."}, "notes": ["The onsets share the error of HSE06's gap. In our tests on 44 magnetic insulators of 3d metals, HSE06 missed the measured gap, mostly an edge of absorption, by 0.7 eV on average, and was usually too wide.", "Coordinates of k are in the reciprocal axes of the conventional cell.", "The remaining notes are on the crystal's structure and ground state.", "Without a U, the gap in r²SCAN+rVV10 of a compound with moments on an open d shell can be several times too narrow.", "r²SCAN+rVV10 can choose the wrong magnetic order, or give one to a crystal that really has none."], "caution": "Some of these results are doubtful; see the notes after them.", "structure": {"cell": {"a": 6.893, "b": 9.25, "c": 10.581, "alpha": 80.89, "beta": 76.13, "gamma": 71.66}, "sites": [["Co", "1a", 0, 0, 0], ["C", "2i", 0.0553, 0.9151, 0.7227], ["C", "2i", 0.1054, 0.7073, 0.8739], ["C", "2i", 0.1033, 0.824, 0.6212], ["C", "2i", 0.1588, 0.6067, 0.7794], ["C", "2i", 0.1577, 0.6651, 0.6493], ["C", "2i", 0.1684, 0.5945, 0.4326], ["C", "2i", 0.2592, 0.4695, 0.3428], ["C", "2i", 0.2622, 0.5132, 0.21], ["C", "2i", 0.2969, 0.1704, 0.7987], ["C", "2i", 0.3354, 0.3151, 0.3823], ["C", "2i", 0.3453, 0.4012, 0.1235], ["C", "2i", 0.4127, 0.2112, 0.288], ["O", "2i", 0.0575, 0.7185, 0.3967], ["O", "2i", 0.2835, 0.8635, 0.0442], ["N", "2i", 0.0555, 0.8594, 0.8475], ["N", "2i", 0.1559, 0.136, 0.8692], ["N", "2i", 0.2168, 0.5621, 0.5544], ["N", "2i", 0.4197, 0.2526, 0.1608], ["H", "2i", 0.0174, 0.0384, 0.7035], ["H", "2i", 0.1007, 0.6665, 0.9761], ["H", "2i", 0.1018, 0.8751, 0.5225], ["H", "2i", 0.2002, 0.4844, 0.8056], ["H", "2i", 0.2021, 0.6326, 0.1768], ["H", "2i", 0.2944, 0.4528, 0.5827], ["H", "2i", 0.3343, 0.8581, 0.1236], ["H", "2i", 0.3346, 0.2721, 0.4838], ["H", "2i", 0.3554, 0.4303, 0.019], ["H", "2i", 0.4053, 0.8392, 0.97], ["H", "2i", 0.4711, 0.0898, 0.3157], ["S", "2i", 0.4975, 0.2148, 0.7023]], "relaxed_in": "r²SCAN+rVV10", "starting_structure": "a measured one from the Crystallography Open Database"}, "values": {"refractive_index_at_long_wavelengths": 1.79, "electronic_permittivity": 3.19, "refractive_index_at_589_nm": 1.83, "refractive_index_at_589_nm_by_polarisation": {"at 7° from a": 1.66, "at 20° from b": 1.86, "at 19° from c": 1.97}, "birefringence_at_long_wavelengths": 0.268, "birefringence_at_589_nm": 0.305, "abbe_number": 22, "onset_of_direct_absorption_at_1_per_μm_eV": 3.11, "onset_above_band_gap_eV": 0.08, "onset_of_direct_absorption_at_10_per_μm_eV": 5.04, "direct_absorption_at_589_nm_per_μm": 0, "efficiency_of_an_ideal_solar_cell_0.5_μm_thick_by_direct_absorption_percent": 2.5}, "ground_state": {"method": "r²SCAN+rVV10", "program": "dft", "energy_above_hull_meV_per_atom": 212, "magnetic_order": "ferromagnetic", "kind_of_order_is_decided_in_this_method": false}, "notes_on_the_results": {"notes": ["Every transition is moved up by 1.62 eV, which makes the least direct gap 3.10 eV, as in HSE06. The band gap in HSE06 is 3.03 eV, and without a phonon or the flip of a spin nothing is absorbed between the two.", "The transition across r²SCAN+rVV10's least direct gap, at the zone-boundary point k = (0.5, 0, 0), is forbidden or nearly so: its Kane energy 2|p|²/m is under 0.01 eV. The first transition at that point whose mean Kane energy is 1 eV or more lies 2.24 eV higher.", "Some polarisation reaches 1 per μm at 3.10 eV, but from 3.73 to 4.15 eV none does, and only at 4.43 eV do they all. The first polarisation lies at 33° from c and the last at 36° from a, 87° apart. In between, the strongest absorption falls back to 0.00 per μm, at 3.89 eV.", "Up to 10 eV, the mean ε₂, smoothed by 0.1 eV, has peaks of 0.32 at 3.3 eV, 2.3 at 5.4 eV, 4.0 at 6.4 eV and 4.9 at 7.2 eV.", "Sunlight (AM1.5G) offers 1.7 mA/cm² above the band gap of 3.03 eV, of which a film 500 nm thick on a mirror, with no reflection at its front, absorbs 1.0 by direct transitions. With only the radiative loss of a perfect absorber with that gap, a film's efficiency would be 2.5%. That is as uncertain as the absorption near the edge.", "The shift exceeds the gap that it corrects, so the strength of the absorption near the edge is uncertain. Where that absorption is strong, the index is uncertain too, even at long wavelengths. In a magnet one shift for all transitions is crude, and those within an ion's own shell, which colour many such crystals, are missing.", "A weaker band lies below the main absorption, and the onset at 1 per μm may be either's.", "The remaining notes are on the crystal's structure and ground state.", "The magnetic order is undecided, since the lowest states are too close to rank with confidence.", "The gap depends on the order: in r²SCAN+rVV10 and on the same k-points, another state, with opposed spins and no net moment, has a gap that is 0.06 eV wider.", "With one of its ions in another spin state, the crystal lies lower than in the state to which the values belong."]}, "run_times": {"this_property": ["HSE06 single point with band energies (61 atoms, 12 k-points, bands at 6 k-points, spin-polarised): 2.2 min on 32 vCPUs (Intel Xeon).", "r²SCAN+rVV10 single point with independent-particle optics (61 atoms, 72 k-points, 261 bands, k·p interpolation between the k-points, spin-polarised): 2.5 min on 16 vCPUs (AMD EPYC).", "r²SCAN+rVV10 single point with independent-particle optics (61 atoms, 72 k-points, 1 k-point for the optics, 78 empty bands, spin-polarised): 5.3 min on 16 vCPUs (Intel Xeon).", "Together these used 3.3 vCPU-hours."]}}